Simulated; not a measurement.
{"material": "RuSb on 4H-SiC(0001)", "family": "contacts to silicon carbide", "design": {"semiconductor": "4H-SiC", "face": "(0001)", "contact": "RuSb"}, "name": "RuSb on 4H-SiC(0001)", "semiconductor": "4H-SiC", "semiconductor_face": "(0001)", "contact": "RuSb", "contact_structure": "relaxed from COD 9009912", "contact_space_group": "Pnma", "spin": "none, so any magnetic order is left out", "terminating_element": null, "segregated_element": null, "method": "Periodic cells of alternating semiconductor and contact, each with two interfaces and its own orientation of the contact, which takes the strain. The learned potential PET-MAD chose each cell's endings and arrangement. Our DFT code then relaxed all but the semiconductor's middle in r²SCAN (PAW, 480 eV). A barrier joins r²SCAN's Fermi level to the bulk's HSE06 band edges through the electrostatic potential in that middle, with spin–orbit coupling in the valence edge. It is the named face's, and the interface energy is the mean of that face's and the opposite one's. The interface energy is against the bulk semiconductor and the strained contact, whose strain energy is the learned potential's, at the chemical potentials given, which are in the middle of any range that is left free, and against the pure element for any added atoms. That with no reservoir has each cell at the potentials that favour it least, of those that the two crystals allow. A relaxation has settled once its forces are under 0.12 eV/Å and the next step promises under 0.03 eV, or once they are under 0.35 eV/Å and two steps have gained under 0.03 eV.", "check_against_measurements": {"summary": "This method failed its comparison with measurements on such contacts. Against 8 published barriers of cleanly laid or reacted contacts on bare 6H-SiC, it was 0.39 eV off (root mean square), and 0.18 eV too high on average. Seven more, on oxygen-covered 3C-SiC, were 0.71 eV too low. Over all 15, the difference between two contacts was 0.51 eV off, which is worse than the 0.41 eV of predicting none, and had the right sign in only 12 of 23 pairs that differ by 0.2 eV or more. Most compounds, and interface energies, are unchecked. The calculated gaps are 0.11 to 0.14 eV under the measured ones in Hara's thesis (Kyoto University). So these values are this method's, and aren't known to be a real contact's.", "properties": {}}, "notes": ["on this polar face the barrier is rough, as the potential's slope in the semiconductor's middle is followed in a straight line to the face", "every interface is clean and at 0 K; the search lets the outer 3 to 4 Å of each crystal mix, which for a reactive metal can take up most or all of the contact, as that may be only 11 Å thick", "the search is short and can miss the lowest arrangement, and the barriers have no image lowering or band bending", "the k-mesh is shifted to leave out the zone's centre, so states at a band's very edge aren't sampled; a negative barrier means that the Fermi level lies in the band, and its size is rough", "VASP supplied the band edges' small steps from the k-mesh to the true extrema, and the spin–orbit shift", "the search could add or remove outer atoms, so the element that meets the contact needn't be the one that usually ends this face"], "electron_barrier_eV": 1.04, "hole_barrier_eV": 2.1, "hse06_band_gap_eV": 3.14, "interface_energy_J_per_m2": 1.24, "interface_energy_with_no_reservoir_J_per_m2": 1.66, "values_are": "means over the cells", "cells_without_a_result": 0, "barrier_standard_error_eV": 0.16, "barrier_standard_error_is": "from the 0.27 eV by which such a contact's cells usually scatter", "chemical_potentials_against_the_elements_eV": {"Si": -0.36, "C": -0.36, "Ru": -0.15, "Sb": -0.15}, "cells": [{"contact_face": "(001)", "contact_strains_percent": [4.7, -7.0], "area_angstrom2": 65.5, "formula": "C72Ru26Sb24Si80", "electron_barrier_eV": 1.02, "hole_barrier_eV": 2.12, "interface_energy_J_per_m2": 1.5, "rough_electron_barrier_at_the_opposite_face_eV": 1.55, "k_mesh": [4, 4, 1], "largest_force_eV_per_angstrom": 0.089, "relaxation_settled": true, "thickest_mixed_layer_angstrom": 0.0, "contact_atoms": 50, "contact_atoms_over_3.6_angstrom_from_the_semiconductors": 34, "structure_from_the_learned_potential": {"lattice_angstrom": [[6.152, 0.0, 0.0], [0.0, 10.655, 0.0], [0.876, 3.274, 39.042]], "species": ["Sb", "Sb", "Sb", "Sb", "Sb", "Sb", "Ru", "Ru", "Ru", "Ru", "Ru", "Ru", "Si", "Si", "Si", "Si", "Si", "Si", "Si", "Si", "C", "C", "C", "C", "C", "C", "C", "C", "Si", "Si", "Si", "Si", "Si", "Si", "Si", "Si", "C", "C", "C", "C", "C", "C", "C", "C", "Si", "Si", "Si", "Si", "Si", "Si", "Si", "Si", "C", "C", "C", "C", "C", "C", "C", "C", "Si", "Si", "Si", "Si", "Si", "Si", "Si", "Si", "C", "C", "C", "C", "C", "C", "C", "C", "Si", "Si", "Si", "Si", "Si", "Si", "Si", "Si", "C", "C", "C", "C", "C", "C", "C", "C", "Si", "Si", "Si", "Si", "Si", "Si", "Si", "Si", "C", "C", "C", "C", "C", "C", "C", "C", "Si", "Si", "Si", "Si", "Si", "Si", "Si", "Si", "C", "C", "C", "C", "C", "C", "C", "C", "Si", "Si", "Si", "Si", "Si", "Si", "Si", "Si", "C", "C", "C", "C", "C", "C", "C", "C", "Si", "Si", "Si", "Si", "Si", "Si", "Si", "Si", "C", "C", "C", "C", "C", "C", "C", "C", "Si", "Si", "Si", "Si", "Si", "Si", "Si", "Si", "Ru", "Ru", "Sb", "Sb", "Sb", "Sb", "Sb", "Sb", "Ru", "Ru", "Ru", "Ru", "Ru", "Ru", "Sb", "Sb", "Sb", "Sb", "Sb", "Sb", "Ru", "Ru", "Ru", "Ru", "Ru", "Ru", "Sb", "Sb", "Sb", "Sb", "Sb", "Sb", "Ru", "Ru", "Ru", "Ru", "Ru", "Ru"], "cartesian_positions_angstrom": [[4.188, 3.602, -16.134], [3.9, 0.026, -15.997], [4.048, 7.258, -15.946], [1.336, 1.913, -15.31], [1.253, 8.92, -15.225], [1.656, 5.435, -15.018], [5.902, 6.949, -13.818], [6.013, 3.747, -13.81], [4.975, 1.08, -13.758], [2.935, 3.417, -13.737], [2.833, 7.488, -13.596], [1.824, 0.124, -13.537], [3.214, 5.42, -12.46], [1.356, 2.378, -12.367], [1.128, 8.296, -12.26], [5.952, 5.355, -12.229], [4.565, 2.727, -12.229], [4.672, 8.21, -12.203], [3.628, 10.416, -12.222], [6.125, 10.482, -12.164], [3.072, 5.342, -10.5], [1.496, 2.611, -10.456], [6.149, 5.338, -10.395], [1.484, 8.03, -10.396], [4.594, 2.683, -10.375], [3.169, 10.622, -10.366], [4.622, 7.976, -10.335], [0.008, 0.005, -10.301], [1.547, 4.414, -9.859], [3.045, 7.112, -9.83], [3.063, 1.754, -9.798], [4.586, 4.462, -9.776], [1.573, 9.783, -9.748], [-0.005, 7.112, -9.728], [6.13, 1.775, -9.741], [4.652, 9.74, -9.669], [1.541, 4.43, -7.939], [3.062, 7.1, -7.913], [4.603, 4.449, -7.893], [3.068, 1.771, -7.898], [0.002, 7.097, -7.858], [1.556, 9.769, -7.863], [6.142, 1.782, -7.864], [4.627, 9.756, -7.814], [3.069, 3.548, -7.265], [1.542, 6.202, -7.261], [-0.0, 3.561, -7.261], [4.601, 6.221, -7.25], [1.537, 0.89, -7.238], [3.078, 8.866, -7.229], [4.607, 0.889, -7.23], [0.02, 8.874, -7.217], [3.076, 8.873, -5.341], [0.008, 8.876, -5.334], [4.61, 0.891, -5.343], [3.073, 3.552, -5.365], [1.538, 0.89, -5.347], [0.0, 3.557, -5.362], [4.61, 6.216, -5.356], [1.541, 6.208, -5.361], [4.616, 9.765, -4.722], [1.542, 9.767, -4.718], [-0.002, 1.78, -4.725], [4.612, 4.44, -4.73], [3.074, 1.779, -4.722], [1.538, 4.438, -4.727], [0.002, 7.097, -4.725], [3.074, 7.098, -4.722], [4.614, 9.767, -2.836], [1.538, 9.767, -2.836], [0.0, 1.776, -2.836], [4.614, 4.44, -2.836], [3.076, 1.776, -2.836], [1.538, 4.44, -2.836], [0.0, 7.103, -2.836], [3.076, 7.103, -2.836], [0.0, 0.0, -2.205], [3.076, 0.0, -2.205], [1.538, 2.664, -2.205], [0.0, 5.327, -2.205], [4.614, 2.664, -2.205], [3.076, 5.327, -2.205], [1.538, 7.991, -2.205], [4.614, 7.991, -2.205], [0.0, 0.0, -0.312], [3.076, 0.0, -0.312], [1.538, 2.664, -0.312], [0.0, 5.327, -0.312], [4.614, 2.664, -0.312], [3.076, 5.327, -0.312], [1.538, 7.991, -0.312], [4.614, 7.991, -0.312], [4.614, 9.767, 0.312], [1.538, 9.767, 0.312], [0.0, 1.776, 0.312], [4.614, 4.44, 0.312], [3.076, 1.776, 0.312], [1.538, 4.44, 0.312], [0.0, 7.103, 0.312], [3.076, 7.103, 0.312], [4.614, 9.767, 2.199], [1.538, 9.767, 2.199], [0.0, 1.776, 2.199], [4.614, 4.44, 2.199], [3.076, 1.776, 2.199], [1.538, 4.44, 2.199], [0.0, 7.103, 2.199], [3.076, 7.103, 2.199], [3.076, 8.879, 2.83], [0.0, 8.879, 2.83], [4.614, 0.888, 2.83], [3.076, 3.552, 2.83], [1.538, 0.888, 2.83], [0.0, 3.552, 2.83], [4.614, 6.215, 2.83], [1.538, 6.215, 2.83], [3.081, 8.881, 4.728], [0.006, 8.878, 4.729], [4.613, 0.892, 4.733], [3.073, 3.556, 4.732], [1.538, 0.889, 4.734], [-0.002, 3.55, 4.731], [4.613, 6.218, 4.732], [1.537, 6.214, 4.73], [4.622, 9.769, 5.338], [1.544, 9.765, 5.344], [0.0, 1.777, 5.353], [4.614, 4.442, 5.345], [3.073, 1.781, 5.348], [1.531, 4.438, 5.349], [0.004, 7.104, 5.347], [3.071, 7.106, 5.342], [4.633, 9.767, 7.234], [3.063, 7.108, 7.24], [1.557, 9.763, 7.244], [0.005, 7.106, 7.249], [4.609, 4.445, 7.244], [1.523, 4.438, 7.253], [3.069, 1.782, 7.252], [0.0, 1.776, 7.26], [3.062, 5.33, 7.836], [3.096, 10.656, 7.843], [4.611, 7.984, 7.842], [0.028, 10.649, 7.864], [6.142, 5.339, 7.879], [4.607, 2.668, 7.868], [1.532, 7.996, 7.895], [1.532, 2.667, 7.891], [3.049, 5.329, 9.698], [3.111, 0.007, 9.71], [4.594, 7.981, 9.73], [0.059, 10.642, 9.782], [6.122, 5.351, 9.809], [4.595, 2.67, 9.782], [1.518, 8.003, 9.84], [1.515, 2.667, 9.836], [4.661, 9.75, 10.292], [4.574, 4.449, 10.346], [3.065, 7.093, 10.395], [6.127, 1.76, 10.378], [1.508, 4.458, 10.398], [1.617, 9.789, 10.442], [6.1, 7.141, 10.465], [3.067, 1.76, 10.436], [3.0, 5.298, 11.948], [3.312, 10.63, 11.967], [5.245, 8.575, 12.833], [5.346, 1.697, 12.869], [5.344, 4.672, 13.061], [1.813, 6.778, 13.728], [2.183, 3.425, 13.872], [1.626, 10.402, 13.914], [3.517, 8.614, 14.718], [3.546, 1.316, 14.712], [3.622, 5.332, 14.854], [0.47, 8.447, 15.162], [0.515, 1.754, 15.177], [0.518, 5.108, 15.372], [4.864, 6.927, 16.392], [4.976, 10.384, 16.167], [4.749, 3.311, 16.176], [2.35, 8.652, 17.132], [2.353, 1.478, 17.114], [2.337, 5.156, 17.335], [0.565, 7.017, 18.19], [0.568, 10.38, 18.061], [0.544, 3.228, 17.996], [3.625, 7.053, 18.811], [3.647, 10.382, 18.66], [3.618, 3.209, 18.624], [5.463, 8.724, 19.726], [5.416, 1.523, 19.535], [5.394, 5.078, 19.48], [1.756, 6.926, 20.704], [1.83, 10.447, 20.527], [1.771, 3.288, 20.435], [3.625, 8.768, 21.579], [3.576, 1.552, 21.46], [3.535, 5.03, 21.384], [0.569, 8.861, 22.197], [0.434, 1.562, 21.942], [0.388, 4.89, 21.989]]}, "structure_relaxed_in_r2scan": {"lattice_angstrom": [[6.152, 0.0, 0.0], [0.0, 10.655, 0.0], [0.789, 3.276, 39.063]], "species": ["Sb", "Sb", "Sb", "Sb", "Sb", "Sb", "Ru", "Ru", "Ru", "Ru", "Ru", "Ru", "Si", "Si", "Si", "Si", "Si", "Si", "Si", "Si", "C", "C", "C", "C", "C", "C", "C", "C", "Si", "Si", "Si", "Si", "Si", "Si", "Si", "Si", "C", "C", "C", "C", "C", "C", "C", "C", "Si", "Si", "Si", "Si", "Si", "Si", "Si", "Si", "C", "C", "C", "C", "C", "C", "C", "C", "Si", "Si", "Si", "Si", "Si", "Si", "Si", "Si", "C", "C", "C", "C", "C", "C", "C", "C", "Si", "Si", "Si", "Si", "Si", "Si", "Si", "Si", "C", "C", "C", "C", "C", "C", "C", "C", "Si", "Si", "Si", "Si", "Si", "Si", "Si", "Si", "C", "C", "C", "C", "C", "C", "C", "C", "Si", "Si", "Si", "Si", "Si", "Si", "Si", "Si", "C", "C", "C", "C", "C", "C", "C", "C", "Si", "Si", "Si", "Si", "Si", "Si", "Si", "Si", "C", "C", "C", "C", "C", "C", "C", "C", "Si", "Si", "Si", "Si", "Si", "Si", "Si", "Si", "C", "C", "C", "C", "C", "C", "C", "C", "Si", "Si", "Si", "Si", "Si", "Si", "Si", "Si", "Ru", "Ru", "Sb", "Sb", "Sb", "Sb", "Sb", "Sb", "Ru", "Ru", "Ru", "Ru", "Ru", "Ru", "Sb", "Sb", "Sb", "Sb", "Sb", "Sb", "Ru", "Ru", "Ru", "Ru", "Ru", "Ru", "Sb", "Sb", "Sb", "Sb", "Sb", "Sb", "Ru", "Ru", "Ru", "Ru", "Ru", "Ru"], "cartesian_positions_angstrom": [[4.18, 3.572, -16.156], [4.042, 0.006, -15.986], [4.094, 7.24, -15.964], [1.432, 1.877, -15.335], [1.347, 8.909, -15.226], [1.748, 5.421, -15.007], [6.002, 7.01, -13.886], [6.058, 3.743, -13.908], [5.042, 1.168, -13.752], [2.939, 3.392, -13.777], [2.92, 7.435, -13.615], [1.777, 0.116, -13.498], [3.322, 5.374, -12.356], [1.37, 2.383, -12.385], [1.24, 8.254, -12.279], [5.786, 5.363, -12.266], [4.577, 2.857, -12.244], [4.688, 8.191, -12.221], [3.615, 10.491, -12.229], [6.079, 10.456, -12.171], [3.049, 5.343, -10.436], [1.486, 2.621, -10.467], [6.138, 5.347, -10.41], [1.485, 8.037, -10.396], [4.596, 2.707, -10.386], [3.168, 10.636, -10.369], [4.618, 7.986, -10.34], [-0.006, 0.002, -10.307], [1.522, 4.427, -9.856], [3.043, 7.114, -9.818], [3.061, 1.773, -9.812], [4.584, 4.479, -9.759], [1.565, 9.789, -9.758], [-0.008, 7.109, -9.748], [6.124, 1.781, -9.76], [4.644, 9.744, -9.67], [1.527, 4.429, -7.925], [3.06, 7.107, -7.899], [4.601, 4.45, -7.876], [3.064, 1.779, -7.903], [-0.001, 7.099, -7.863], [1.552, 9.774, -7.865], [6.136, 1.783, -7.872], [4.621, 9.758, -7.813], [3.061, 3.553, -7.266], [1.536, 6.202, -7.264], [-0.007, 3.559, -7.258], [4.6, 6.223, -7.252], [1.532, 0.894, -7.25], [3.074, 8.87, -7.231], [4.603, 0.893, -7.24], [0.015, 8.874, -7.228], [3.074, 8.871, -5.339], [0.007, 8.875, -5.338], [4.608, 0.89, -5.345], [3.07, 3.549, -5.361], [1.535, 0.888, -5.351], [-0.003, 3.554, -5.356], [4.608, 6.217, -5.352], [1.538, 6.206, -5.358], [4.614, 9.765, -4.727], [1.54, 9.766, -4.723], [-0.003, 1.779, -4.73], [4.609, 4.44, -4.734], [3.071, 1.778, -4.728], [1.535, 4.437, -4.731], [0.001, 7.098, -4.729], [3.072, 7.098, -4.726], [4.614, 9.767, -2.836], [1.538, 9.767, -2.836], [0.0, 1.776, -2.836], [4.614, 4.44, -2.836], [3.076, 1.776, -2.836], [1.538, 4.44, -2.836], [0.0, 7.103, -2.836], [3.076, 7.103, -2.836], [0.0, 0.0, -2.205], [3.076, 0.0, -2.205], [1.538, 2.664, -2.205], [0.0, 5.327, -2.205], [4.614, 2.664, -2.205], [3.076, 5.327, -2.205], [1.538, 7.991, -2.205], [4.614, 7.991, -2.205], [0.0, 0.0, -0.312], [3.076, 0.0, -0.312], [1.538, 2.664, -0.312], [0.0, 5.327, -0.312], [4.614, 2.664, -0.312], [3.076, 5.327, -0.312], [1.538, 7.991, -0.312], [4.614, 7.991, -0.312], [4.614, 9.767, 0.312], [1.538, 9.767, 0.312], [0.0, 1.776, 0.312], [4.614, 4.44, 0.312], [3.076, 1.776, 0.312], [1.538, 4.44, 0.312], [0.0, 7.103, 0.312], [3.076, 7.103, 0.312], [4.614, 9.767, 2.199], [1.538, 9.767, 2.199], [0.0, 1.776, 2.199], [4.614, 4.44, 2.199], [3.076, 1.776, 2.199], [1.538, 4.44, 2.199], [0.0, 7.103, 2.199], [3.076, 7.103, 2.199], [3.076, 8.879, 2.83], [0.0, 8.879, 2.83], [4.614, 0.888, 2.83], [3.076, 3.552, 2.83], [1.538, 0.888, 2.83], [0.0, 3.552, 2.83], [4.614, 6.215, 2.83], [1.538, 6.215, 2.83], [3.081, 8.881, 4.724], [0.007, 8.879, 4.726], [4.615, 0.891, 4.729], [3.075, 3.552, 4.729], [1.54, 0.888, 4.73], [-0.001, 3.55, 4.727], [4.615, 6.215, 4.728], [1.539, 6.212, 4.724], [4.622, 9.771, 5.345], [1.546, 9.767, 5.351], [0.003, 1.777, 5.356], [4.615, 4.44, 5.35], [3.076, 1.779, 5.354], [1.534, 4.438, 5.351], [0.006, 7.103, 5.348], [3.074, 7.107, 5.343], [4.632, 9.773, 7.232], [3.069, 7.108, 7.23], [1.558, 9.769, 7.245], [0.008, 7.107, 7.239], [4.612, 4.443, 7.243], [1.53, 4.44, 7.246], [3.075, 1.778, 7.252], [0.005, 1.779, 7.256], [3.066, 5.336, 7.852], [3.098, 10.656, 7.87], [4.615, 7.991, 7.843], [0.027, 10.655, 7.877], [6.148, 5.34, 7.881], [4.612, 2.666, 7.88], [1.539, 8.0, 7.892], [1.538, 2.668, 7.897], [3.053, 5.343, 9.698], [3.125, 0.009, 9.735], [4.614, 7.996, 9.717], [0.061, 10.648, 9.784], [6.133, 5.347, 9.804], [4.615, 2.666, 9.787], [1.531, 8.007, 9.82], [1.531, 2.67, 9.83], [4.678, 9.748, 10.325], [4.579, 4.45, 10.337], [3.086, 7.12, 10.379], [6.149, 1.757, 10.417], [1.52, 4.455, 10.409], [1.609, 9.78, 10.446], [6.12, 7.143, 10.452], [3.08, 1.767, 10.438], [3.032, 5.35, 11.895], [3.262, 10.614, 11.954], [5.23, 8.45, 12.824], [5.331, 1.758, 12.895], [5.355, 4.677, 13.076], [1.82, 6.794, 13.694], [2.166, 3.372, 13.828], [1.546, 10.386, 13.922], [3.506, 8.633, 14.735], [3.522, 1.224, 14.707], [3.587, 5.322, 14.838], [0.445, 8.388, 15.172], [0.488, 1.747, 15.229], [0.529, 5.123, 15.359], [4.838, 6.889, 16.396], [5.014, 10.363, 16.159], [4.723, 3.3, 16.162], [2.341, 8.647, 17.12], [2.365, 1.443, 17.102], [2.295, 5.146, 17.326], [0.544, 7.041, 18.192], [0.544, 10.364, 18.1], [0.523, 3.186, 17.995], [3.608, 7.045, 18.812], [3.616, 10.342, 18.696], [3.593, 3.21, 18.614], [5.464, 8.701, 19.76], [5.394, 1.512, 19.542], [5.414, 5.066, 19.465], [1.768, 6.913, 20.706], [1.81, 10.432, 20.558], [1.712, 3.272, 20.406], [3.609, 8.761, 21.555], [3.549, 1.6, 21.462], [3.535, 4.93, 21.358], [0.551, 8.836, 22.228], [0.426, 1.543, 21.964], [0.385, 4.924, 21.997]]}}, {"contact_face": "(100)", "contact_strains_percent": [6.8, 6.6], "area_angstrom2": 57.4, "formula": "C56Ru20Sb16Si64", "electron_barrier_eV": 1.18, "hole_barrier_eV": 1.95, "interface_energy_J_per_m2": 1.15, "rough_electron_barrier_at_the_opposite_face_eV": 1.36, "k_mesh": [4, 4, 1], "largest_force_eV_per_angstrom": 0.112, "relaxation_settled": true, "thickest_mixed_layer_angstrom": 0.6, "contact_atoms": 36, "contact_atoms_over_3.6_angstrom_from_the_semiconductors": 21, "structure_from_the_learned_potential": {"lattice_angstrom": [[-1.538, 7.991, 0.0], [-6.152, -5.327, 0.0], [-0.835, 2.607, 34.682]], "species": ["Ru", "Ru", "Ru", "Ru", "Sb", "Sb", "Sb", "Sb", "Ru", "Ru", "Ru", "Ru", "Ru", "Ru", "Si", "Si", "Si", "Si", "Si", "Si", "Si", "C", "C", "C", "C", "C", "C", "C", "Si", "Si", "Si", "Si", "Si", "Si", "Si", "C", "C", "C", "C", "C", "C", "C", "Si", "Si", "Si", "Si", "Si", "Si", "Si", "C", "C", "C", "C", "C", "C", "C", "Si", "Si", "Si", "Si", "Si", "Si", "Si", "C", "C", "C", "C", "C", "C", "C", "Si", "Si", "Si", "Si", "Si", "Si", "Si", "C", "C", "C", "C", "C", "C", "C", "Si", "Si", "Si", "Si", "Si", "Si", "Si", "C", "C", "C", "C", "C", "C", "C", "Si", "Si", "Si", "Si", "Si", "Si", "Si", "C", "C", "C", "C", "C", "C", "C", "Si", "Si", "Si", "Si", "Si", "Si", "Si", "C", "C", "C", "C", "C", "C", "C", "Si", "Si", "Si", "Si", "Si", "Si", "Si", "Ru", "Ru", "Si", "Sb", "Sb", "Sb", "Sb", "Ru", "Ru", "Ru", "Ru", "Sb", "Sb", "Sb", "Sb", "Ru", "Ru", "Ru", "Ru", "Sb", "Sb", "Sb", "Sb"], "cartesian_positions_angstrom": [[-3.429, 2.848, -14.342], [-6.55, 0.098, -14.297], [-5.855, -3.642, -14.207], [-2.424, -0.441, -14.041], [-4.689, -1.449, -13.308], [-2.864, 5.237, -13.328], [-5.794, 2.35, -13.312], [-1.838, 1.633, -12.644], [-3.092, 3.544, -11.249], [-4.523, 0.901, -11.258], [-3.024, -1.761, -11.225], [-1.527, 6.22, -11.236], [-6.202, -1.952, -11.237], [-6.19, 3.671, -11.162], [-1.497, -0.687, -9.782], [-1.534, 4.455, -9.773], [-4.642, -0.921, -9.776], [-6.096, 1.819, -9.772], [-2.898, 1.672, -9.753], [-4.593, 4.462, -9.716], [-6.403, -3.719, -9.72], [-4.622, -0.896, -7.891], [-1.539, 4.44, -7.887], [-1.536, -0.877, -7.878], [-6.14, 1.78, -7.888], [-3.069, 1.765, -7.864], [-4.61, 4.441, -7.851], [-6.17, -3.565, -7.849], [-1.539, 6.221, -7.263], [-3.068, -1.768, -7.252], [-6.157, -1.786, -7.252], [-6.158, 3.554, -7.244], [-4.61, 0.884, -7.254], [-3.072, 3.542, -7.246], [-1.543, 0.879, -7.203], [-1.54, 0.885, -5.327], [-3.072, 3.551, -5.353], [-6.152, -1.775, -5.356], [-1.537, 6.216, -5.363], [-3.077, -1.774, -5.357], [-4.615, 0.886, -5.358], [-6.151, 3.55, -5.352], [-6.151, -3.552, -4.719], [-1.536, 4.441, -4.725], [-4.614, -0.888, -4.724], [-6.152, 1.774, -4.725], [-1.538, -0.892, -4.719], [-3.078, 1.775, -4.718], [-4.613, 4.44, -4.725], [-6.152, -3.552, -2.836], [-1.538, 4.44, -2.836], [-4.614, -0.888, -2.836], [-6.152, 1.776, -2.836], [-1.538, -0.888, -2.836], [-3.076, 1.776, -2.836], [-4.614, 4.44, -2.836], [-4.614, -2.664, -2.205], [-6.152, 0.0, -2.205], [-3.076, 0.0, -2.205], [-4.614, 2.664, -2.205], [0.0, 0.0, -2.205], [-1.538, 2.664, -2.205], [-3.076, 5.327, -2.205], [-4.614, -2.664, -0.312], [-6.152, 0.0, -0.312], [-3.076, 0.0, -0.312], [-4.614, 2.664, -0.312], [0.0, 0.0, -0.312], [-1.538, 2.664, -0.312], [-3.076, 5.327, -0.312], [-6.152, -3.552, 0.312], [-1.538, 4.44, 0.312], [-4.614, -0.888, 0.312], [-6.152, 1.776, 0.312], [-1.538, -0.888, 0.312], [-3.076, 1.776, 0.312], [-4.614, 4.44, 0.312], [-6.152, -3.552, 2.199], [-1.538, 4.44, 2.199], [-4.614, -0.888, 2.199], [-6.152, 1.776, 2.199], [-1.538, -0.888, 2.199], [-3.076, 1.776, 2.199], [-4.614, 4.44, 2.199], [-1.538, 0.888, 2.83], [-3.076, 3.552, 2.83], [-6.152, -1.776, 2.83], [-1.538, 6.215, 2.83], [-3.076, -1.776, 2.83], [-4.614, 0.888, 2.83], [-6.152, 3.552, 2.83], [-1.536, 0.885, 4.732], [-3.074, 3.55, 4.732], [-6.154, -1.773, 4.733], [-1.538, 6.213, 4.729], [-3.075, -1.773, 4.728], [-4.612, 0.89, 4.726], [-6.15, 3.557, 4.73], [-6.154, -3.549, 5.348], [-1.542, 4.439, 5.356], [-4.613, -0.885, 5.343], [-6.151, 1.778, 5.335], [-1.536, -0.893, 5.351], [-3.072, 1.773, 5.349], [-4.609, 4.444, 5.348], [-6.152, 1.778, 7.22], [-4.61, -0.885, 7.238], [-4.608, 4.45, 7.246], [-3.072, 1.773, 7.246], [-6.158, -3.545, 7.25], [-1.534, -0.896, 7.253], [-1.543, 4.442, 7.265], [-6.148, 0.007, 7.848], [-7.685, 2.664, 7.845], [-4.616, 2.667, 7.844], [-4.613, -2.661, 7.86], [-3.068, -0.004, 7.872], [-1.548, 2.667, 7.894], [-3.077, 5.329, 7.911], [-6.161, 0.01, 9.713], [-7.678, 2.66, 9.714], [-4.617, 2.675, 9.719], [-4.622, -2.667, 9.771], [-3.066, -0.02, 9.779], [-1.567, 2.662, 9.829], [-3.089, 5.333, 9.876], [-4.62, -0.899, 10.338], [-6.118, 1.791, 10.364], [-6.167, -3.552, 10.36], [-4.647, 4.416, 10.41], [-3.123, 1.757, 10.424], [-1.515, 4.445, 10.435], [-1.51, -0.847, 10.432], [-6.016, -0.003, 11.963], [-6.092, -5.234, 12.004], [-4.074, 1.54, 12.569], [-5.204, 3.804, 12.947], [-2.03, 5.982, 13.533], [-1.158, 1.876, 13.581], [-4.379, -0.816, 13.851], [-6.767, -1.192, 14.809], [-3.425, 1.492, 14.846], [-4.261, 5.429, 14.808], [-7.2, 2.839, 14.802], [-2.798, 3.663, 16.383], [-5.804, 1.086, 16.251], [-5.082, -2.954, 16.185], [-1.876, -0.268, 16.081], [-6.546, -1.173, 17.557], [-3.514, 1.343, 17.693], [-7.377, 2.88, 17.652], [-4.327, 5.578, 17.543], [-1.202, 2.02, 18.971], [-4.346, -0.775, 19.006], [-4.982, 3.277, 18.858], [-1.984, 5.913, 18.789]]}, "structure_relaxed_in_r2scan": {"lattice_angstrom": [[-1.538, 7.991, 0.0], [-6.152, -5.327, 0.0], [-0.942, 2.571, 34.694]], "species": ["Ru", "Ru", "Ru", "Ru", "Sb", "Sb", "Sb", "Sb", "Ru", "Ru", "Ru", "Ru", "Ru", "Ru", "Si", "Si", "Si", "Si", "Si", "Si", "Si", "C", "C", "C", "C", "C", "C", "C", "Si", "Si", "Si", "Si", "Si", "Si", "Si", "C", "C", "C", "C", "C", "C", "C", "Si", "Si", "Si", "Si", "Si", "Si", "Si", "C", "C", "C", "C", "C", "C", "C", "Si", "Si", "Si", "Si", "Si", "Si", "Si", "C", "C", "C", "C", "C", "C", "C", "Si", "Si", "Si", "Si", "Si", "Si", "Si", "C", "C", "C", "C", "C", "C", "C", "Si", "Si", "Si", "Si", "Si", "Si", "Si", "C", "C", "C", "C", "C", "C", "C", "Si", "Si", "Si", "Si", "Si", "Si", "Si", "C", "C", "C", "C", "C", "C", "C", "Si", "Si", "Si", "Si", "Si", "Si", "Si", "C", "C", "C", "C", "C", "C", "C", "Si", "Si", "Si", "Si", "Si", "Si", "Si", "Ru", "Ru", "Si", "Sb", "Sb", "Sb", "Sb", "Ru", "Ru", "Ru", "Ru", "Sb", "Sb", "Sb", "Sb", "Ru", "Ru", "Ru", "Ru", "Sb", "Sb", "Sb", "Sb"], "cartesian_positions_angstrom": [[-3.287, 2.87, -14.342], [-6.556, 0.161, -14.199], [-5.785, -3.615, -14.217], [-2.354, -0.504, -14.088], [-4.674, -1.405, -13.308], [-2.835, 5.225, -13.274], [-5.694, 2.41, -13.373], [-1.773, 1.557, -12.685], [-3.045, 3.486, -11.242], [-4.528, 0.941, -11.233], [-2.991, -1.675, -11.229], [-1.549, 6.273, -11.201], [-6.201, -1.987, -11.224], [-6.223, 3.622, -11.168], [-1.5, -0.678, -9.748], [-1.518, 4.458, -9.778], [-4.654, -0.907, -9.784], [-6.099, 1.816, -9.743], [-2.905, 1.672, -9.732], [-4.596, 4.471, -9.777], [-6.371, -3.719, -9.704], [-4.624, -0.894, -7.893], [-1.536, 4.447, -7.888], [-1.532, -0.866, -7.855], [-6.134, 1.782, -7.869], [-3.062, 1.764, -7.849], [-4.606, 4.447, -7.886], [-6.17, -3.565, -7.834], [-1.535, 6.223, -7.259], [-3.07, -1.769, -7.266], [-6.157, -1.779, -7.255], [-6.146, 3.56, -7.252], [-4.608, 0.882, -7.25], [-3.073, 3.553, -7.262], [-1.538, 0.885, -7.184], [-1.538, 0.888, -5.313], [-3.074, 3.552, -5.358], [-6.152, -1.774, -5.354], [-1.536, 6.217, -5.356], [-3.077, -1.774, -5.36], [-4.613, 0.886, -5.353], [-6.147, 3.553, -5.352], [-6.146, -3.549, -4.721], [-1.537, 4.441, -4.729], [-4.613, -0.889, -4.728], [-6.15, 1.777, -4.728], [-1.538, -0.891, -4.722], [-3.078, 1.778, -4.721], [-4.611, 4.441, -4.73], [-6.152, -3.552, -2.836], [-1.538, 4.44, -2.836], [-4.614, -0.888, -2.836], [-6.152, 1.776, -2.836], [-1.538, -0.888, -2.836], [-3.076, 1.776, -2.836], [-4.614, 4.44, -2.836], [-4.614, -2.664, -2.205], [-6.152, 0.0, -2.205], [-3.076, 0.0, -2.205], [-4.614, 2.664, -2.205], [0.0, 0.0, -2.205], [-1.538, 2.664, -2.205], [-3.076, 5.327, -2.205], [-4.614, -2.664, -0.312], [-6.152, 0.0, -0.312], [-3.076, 0.0, -0.312], [-4.614, 2.664, -0.312], [0.0, 0.0, -0.312], [-1.538, 2.664, -0.312], [-3.076, 5.327, -0.312], [-6.152, -3.552, 0.312], [-1.538, 4.44, 0.312], [-4.614, -0.888, 0.312], [-6.152, 1.776, 0.312], [-1.538, -0.888, 0.312], [-3.076, 1.776, 0.312], [-4.614, 4.44, 0.312], [-6.152, -3.552, 2.199], [-1.538, 4.44, 2.199], [-4.614, -0.888, 2.199], [-6.152, 1.776, 2.199], [-1.538, -0.888, 2.199], [-3.076, 1.776, 2.199], [-4.614, 4.44, 2.199], [-1.538, 0.888, 2.83], [-3.076, 3.552, 2.83], [-6.152, -1.776, 2.83], [-1.538, 6.215, 2.83], [-3.076, -1.776, 2.83], [-4.614, 0.888, 2.83], [-6.152, 3.552, 2.83], [-1.536, 0.886, 4.725], [-3.075, 3.552, 4.727], [-6.151, -1.773, 4.727], [-1.54, 6.214, 4.724], [-3.074, -1.773, 4.724], [-4.612, 0.889, 4.722], [-6.151, 3.556, 4.726], [-6.154, -3.548, 5.349], [-1.54, 4.44, 5.354], [-4.611, -0.886, 5.347], [-6.152, 1.776, 5.338], [-1.536, -0.89, 5.353], [-3.072, 1.773, 5.35], [-4.61, 4.445, 5.349], [-6.152, 1.777, 7.219], [-4.612, -0.886, 7.236], [-4.607, 4.449, 7.237], [-3.074, 1.771, 7.24], [-6.155, -3.548, 7.241], [-1.532, -0.889, 7.25], [-1.541, 4.442, 7.252], [-6.149, 0.006, 7.857], [-7.68, 2.667, 7.86], [-4.613, 2.668, 7.846], [-4.613, -2.664, 7.863], [-3.071, -0.007, 7.88], [-1.546, 2.664, 7.885], [-3.074, 5.332, 7.904], [-6.154, -0.001, 9.718], [-7.674, 2.663, 9.727], [-4.604, 2.679, 9.714], [-4.62, -2.672, 9.762], [-3.075, -0.024, 9.787], [-1.566, 2.656, 9.803], [-3.078, 5.333, 9.846], [-4.624, -0.915, 10.369], [-6.105, 1.795, 10.339], [-6.166, -3.54, 10.369], [-4.634, 4.425, 10.413], [-3.116, 1.753, 10.427], [-1.515, 4.432, 10.422], [-1.514, -0.855, 10.427], [-6.043, 0.026, 11.942], [-6.099, -5.226, 11.991], [-4.054, 1.586, 12.582], [-5.221, 3.836, 12.907], [-2.069, 6.0, 13.47], [-1.157, 1.872, 13.489], [-4.391, -0.753, 13.856], [-6.856, -1.203, 14.726], [-3.361, 1.599, 14.863], [-4.258, 5.444, 14.792], [-7.406, 2.812, 14.918], [-2.767, 3.688, 16.479], [-5.792, 1.064, 16.072], [-5.127, -2.926, 16.086], [-1.976, -0.24, 16.169], [-6.463, -1.11, 17.564], [-3.641, 1.349, 17.706], [-7.33, 2.91, 17.682], [-4.409, 5.55, 17.517], [-1.248, 2.014, 18.848], [-4.338, -0.767, 19.075], [-5.029, 3.278, 18.899], [-2.01, 5.954, 18.771]]}}, {"contact_face": "(100)", "contact_strains_percent": [-6.8, -7.0], "area_angstrom2": 65.5, "formula": "C64Ru26Sb24Si72", "electron_barrier_eV": 0.91, "hole_barrier_eV": 2.22, "interface_energy_J_per_m2": 1.07, "rough_electron_barrier_at_the_opposite_face_eV": 1.29, "k_mesh": [4, 4, 1], "largest_force_eV_per_angstrom": 0.141, "relaxation_settled": true, "thickest_mixed_layer_angstrom": 0.0, "contact_atoms": 50, "contact_atoms_over_3.6_angstrom_from_the_semiconductors": 35, "structure_from_the_learned_potential": {"lattice_angstrom": [[6.152, 0.0, 0.0], [0.0, 10.655, 0.0], [-2.892, -5.077, 36.264]], "species": ["Ru", "Ru", "Ru", "Sb", "Sb", "Sb", "Sb", "Sb", "Sb", "Ru", "Ru", "Ru", "Ru", "Ru", "Ru", "Ru", "Si", "Si", "Si", "Si", "Si", "Si", "Si", "Si", "C", "C", "C", "C", "C", "C", "C", "C", "Si", "Si", "Si", "Si", "Si", "Si", "Si", "Si", "C", "C", "C", "C", "C", "C", "C", "C", "Si", "Si", "Si", "Si", "Si", "Si", "Si", "Si", "C", "C", "C", "C", "C", "C", "C", "C", "Si", "Si", "Si", "Si", "Si", "Si", "Si", "Si", "C", "C", "C", "C", "C", "C", "C", "C", "Si", "Si", "Si", "Si", "Si", "Si", "Si", "Si", "C", "C", "C", "C", "C", "C", "C", "C", "Si", "Si", "Si", "Si", "Si", "Si", "Si", "Si", "C", "C", "C", "C", "C", "C", "C", "C", "Si", "Si", "Si", "Si", "Si", "Si", "Si", "Si", "C", "C", "C", "C", "C", "C", "C", "C", "Si", "Si", "Si", "Si", "Si", "Si", "Si", "Si", "C", "C", "C", "C", "C", "C", "C", "C", "Si", "Si", "Si", "Si", "Si", "Si", "Si", "Si", "Ru", "Sb", "Sb", "Sb", "Sb", "Sb", "Sb", "Ru", "Ru", "Ru", "Ru", "Ru", "Ru", "Sb", "Sb", "Sb", "Sb", "Sb", "Sb", "Ru", "Ru", "Ru", "Ru", "Ru", "Ru", "Sb", "Sb", "Sb", "Sb", "Sb", "Sb", "Ru", "Ru", "Ru"], "cartesian_positions_angstrom": [[3.984, 6.167, -15.246], [3.95, 9.901, -14.692], [3.958, 2.294, -14.655], [1.492, 6.167, -14.01], [1.595, 2.552, -13.495], [1.572, 9.641, -13.453], [4.621, 7.772, -13.301], [4.522, 4.518, -13.266], [4.81, 0.733, -12.68], [1.384, 0.915, -11.24], [3.05, 3.445, -11.258], [3.152, 8.969, -11.286], [1.558, 6.23, -11.263], [4.636, 6.217, -11.17], [0.058, 3.533, -11.224], [-0.002, 8.863, -11.194], [3.185, 1.607, -9.796], [4.636, 9.999, -9.761], [4.611, 4.362, -9.74], [5.927, 1.696, -9.76], [3.046, 7.152, -9.767], [1.582, 4.478, -9.77], [0.073, 7.074, -9.724], [1.56, 9.786, -9.743], [3.069, 1.757, -7.889], [4.61, 4.424, -7.871], [4.619, 9.776, -7.87], [3.076, 7.115, -7.878], [1.545, 4.441, -7.881], [6.131, 1.774, -7.872], [1.544, 9.765, -7.874], [0.011, 7.098, -7.856], [3.071, 3.529, -7.254], [0.004, 3.544, -7.249], [1.528, 0.893, -7.258], [4.612, 6.211, -7.255], [6.15, 8.882, -7.248], [3.087, 8.887, -7.243], [1.548, 6.214, -7.234], [4.604, 0.888, -7.22], [3.078, 8.88, -5.351], [0.001, 8.879, -5.354], [4.61, 0.889, -5.338], [3.075, 3.547, -5.358], [1.534, 0.888, -5.358], [0.003, 3.553, -5.355], [4.613, 6.213, -5.36], [1.543, 6.214, -5.348], [4.615, 9.767, -4.719], [1.538, 9.769, -4.723], [-0.001, 1.776, -4.721], [4.613, 4.437, -4.725], [3.072, 1.774, -4.72], [1.54, 4.437, -4.722], [0.0, 7.102, -4.724], [3.079, 7.104, -4.721], [4.614, 9.767, -2.836], [1.538, 9.767, -2.836], [0.0, 1.776, -2.836], [4.614, 4.44, -2.836], [3.076, 1.776, -2.836], [1.538, 4.44, -2.836], [0.0, 7.103, -2.836], [3.076, 7.103, -2.836], [0.0, 0.0, -2.205], [3.076, 0.0, -2.205], [1.538, 2.664, -2.205], [0.0, 5.327, -2.205], [4.614, 2.664, -2.205], [3.076, 5.327, -2.205], [1.538, 7.991, -2.205], [4.614, 7.991, -2.205], [0.0, 0.0, -0.312], [3.076, 0.0, -0.312], [1.538, 2.664, -0.312], [0.0, 5.327, -0.312], [4.614, 2.664, -0.312], [3.076, 5.327, -0.312], [1.538, 7.991, -0.312], [4.614, 7.991, -0.312], [4.614, 9.767, 0.312], [1.538, 9.767, 0.312], [0.0, 1.776, 0.312], [4.614, 4.44, 0.312], [3.076, 1.776, 0.312], [1.538, 4.44, 0.312], [0.0, 7.103, 0.312], [3.076, 7.103, 0.312], [4.614, 9.767, 2.199], [1.538, 9.767, 2.199], [0.0, 1.776, 2.199], [4.614, 4.44, 2.199], [3.076, 1.776, 2.199], [1.538, 4.44, 2.199], [0.0, 7.103, 2.199], [3.076, 7.103, 2.199], [3.076, 8.879, 2.83], [0.0, 8.879, 2.83], [4.614, 0.888, 2.83], [3.076, 3.552, 2.83], [1.538, 0.888, 2.83], [0.0, 3.552, 2.83], [4.614, 6.215, 2.83], [1.538, 6.215, 2.83], [3.08, 8.885, 4.734], [0.003, 8.88, 4.732], [4.612, 0.889, 4.733], [3.077, 3.549, 4.731], [1.533, 0.888, 4.729], [0.002, 3.551, 4.73], [4.612, 6.216, 4.726], [1.539, 6.216, 4.732], [4.62, 9.769, 5.354], [1.539, 9.77, 5.35], [-0.002, 1.774, 5.348], [4.616, 4.441, 5.338], [3.068, 1.772, 5.346], [1.54, 4.439, 5.346], [-0.003, 7.102, 5.341], [3.078, 7.11, 5.343], [4.62, 4.443, 7.234], [6.142, 1.775, 7.25], [3.058, 1.765, 7.247], [6.144, 7.097, 7.237], [1.542, 9.771, 7.254], [1.544, 4.44, 7.249], [3.08, 7.118, 7.243], [4.633, 9.77, 7.263], [4.594, 2.663, 7.835], [3.086, 5.34, 7.847], [1.522, 7.99, 7.844], [3.09, 10.639, 7.879], [1.519, 2.664, 7.876], [0.008, 5.328, 7.866], [4.625, 7.998, 7.877], [0.016, 10.662, 7.9], [4.57, 2.652, 9.688], [1.497, 7.984, 9.725], [3.104, 5.364, 9.746], [3.115, 10.614, 9.798], [0.023, 5.319, 9.784], [1.494, 2.672, 9.802], [0.047, 0.022, 9.831], [4.632, 8.007, 9.808], [3.02, 1.744, 10.325], [3.054, 7.14, 10.336], [4.627, 4.431, 10.343], [1.584, 4.459, 10.41], [6.091, 1.817, 10.446], [4.694, 9.784, 10.501], [6.142, 7.067, 10.441], [1.579, 9.741, 10.436], [4.411, 2.735, 11.911], [2.506, 8.395, 12.635], [2.659, 4.584, 12.853], [2.66, 1.013, 13.071], [5.735, 6.541, 13.186], [5.553, 9.938, 13.364], [5.932, 2.824, 13.92], [3.353, 6.655, 14.407], [3.313, 9.729, 14.733], [0.964, 8.207, 14.704], [3.315, 2.847, 14.829], [0.988, 4.952, 14.775], [0.926, 0.763, 14.95], [4.667, 0.979, 16.17], [4.721, 4.814, 15.871], [4.865, 8.112, 16.026], [1.672, 9.823, 16.922], [1.608, 2.93, 16.778], [1.855, 6.499, 16.639], [4.109, 9.675, 18.029], [4.083, 3.134, 17.883], [4.103, 6.417, 17.951], [0.303, 1.07, 18.072], [0.265, 4.893, 17.984], [0.285, 7.921, 18.132], [2.878, 1.1, 19.138], [2.536, 4.75, 19.272], [2.587, 8.022, 19.393], [5.847, 9.78, 20.03], [5.826, 3.011, 19.898], [5.67, 6.348, 20.112], [3.435, 9.658, 21.212], [3.435, 3.128, 21.077], [3.38, 6.31, 21.36]]}, "structure_relaxed_in_r2scan": {"lattice_angstrom": [[6.152, 0.0, 0.0], [0.0, 10.655, 0.0], [-2.898, -5.223, 36.24]], "species": ["Ru", "Ru", "Ru", "Sb", "Sb", "Sb", "Sb", "Sb", "Sb", "Ru", "Ru", "Ru", "Ru", "Ru", "Ru", "Ru", "Si", "Si", "Si", "Si", "Si", "Si", "Si", "Si", "C", "C", "C", "C", "C", "C", "C", "C", "Si", "Si", "Si", "Si", "Si", "Si", "Si", "Si", "C", "C", "C", "C", "C", "C", "C", "C", "Si", "Si", "Si", "Si", "Si", "Si", "Si", "Si", "C", "C", "C", "C", "C", "C", "C", "C", "Si", "Si", "Si", "Si", "Si", "Si", "Si", "Si", "C", "C", "C", "C", "C", "C", "C", "C", "Si", "Si", "Si", "Si", "Si", "Si", "Si", "Si", "C", "C", "C", "C", "C", "C", "C", "C", "Si", "Si", "Si", "Si", "Si", "Si", "Si", "Si", "C", "C", "C", "C", "C", "C", "C", "C", "Si", "Si", "Si", "Si", "Si", "Si", "Si", "Si", "C", "C", "C", "C", "C", "C", "C", "C", "Si", "Si", "Si", "Si", "Si", "Si", "Si", "Si", "C", "C", "C", "C", "C", "C", "C", "C", "Si", "Si", "Si", "Si", "Si", "Si", "Si", "Si", "Ru", "Sb", "Sb", "Sb", "Sb", "Sb", "Sb", "Ru", "Ru", "Ru", "Ru", "Ru", "Ru", "Sb", "Sb", "Sb", "Sb", "Sb", "Sb", "Ru", "Ru", "Ru", "Ru", "Ru", "Ru", "Sb", "Sb", "Sb", "Sb", "Sb", "Sb", "Ru", "Ru", "Ru"], "cartesian_positions_angstrom": [[3.969, 6.255, -15.248], [3.919, 9.984, -14.675], [3.936, 2.395, -14.601], [1.507, 6.246, -13.971], [1.564, 2.615, -13.436], [1.556, 9.705, -13.388], [4.605, 7.848, -13.298], [4.523, 4.631, -13.2], [4.767, 0.825, -12.635], [1.249, 0.865, -11.261], [3.135, 3.238, -11.303], [3.211, 9.166, -11.281], [1.627, 6.23, -11.221], [4.67, 6.354, -11.169], [-0.004, 3.449, -11.217], [-0.084, 8.855, -11.139], [3.116, 1.517, -9.794], [4.681, 10.056, -9.705], [4.588, 4.452, -9.785], [5.913, 1.706, -9.713], [3.071, 7.19, -9.768], [1.609, 4.417, -9.843], [0.136, 7.054, -9.71], [1.526, 9.761, -9.734], [3.059, 1.735, -7.886], [4.604, 4.434, -7.894], [4.631, 9.784, -7.835], [3.09, 7.134, -7.876], [1.55, 4.427, -7.922], [6.119, 1.778, -7.843], [1.542, 9.765, -7.861], [0.029, 7.095, -7.845], [3.07, 3.528, -7.283], [0.002, 3.559, -7.271], [1.519, 0.887, -7.246], [4.62, 6.216, -7.267], [6.159, 8.873, -7.238], [3.09, 8.891, -7.238], [1.566, 6.204, -7.256], [4.598, 0.887, -7.193], [3.078, 8.88, -5.344], [0.003, 8.874, -5.344], [4.607, 0.888, -5.319], [3.076, 3.541, -5.37], [1.53, 0.884, -5.348], [0.002, 3.555, -5.363], [4.616, 6.211, -5.362], [1.551, 6.206, -5.356], [4.616, 9.763, -4.718], [1.538, 9.765, -4.722], [-0.002, 1.781, -4.724], [4.613, 4.437, -4.736], [3.068, 1.776, -4.722], [1.542, 4.435, -4.733], [0.006, 7.095, -4.732], [3.082, 7.1, -4.728], [4.614, 9.767, -2.836], [1.538, 9.767, -2.836], [0.0, 1.776, -2.836], [4.614, 4.44, -2.836], [3.076, 1.776, -2.836], [1.538, 4.44, -2.836], [0.0, 7.103, -2.836], [3.076, 7.103, -2.836], [0.0, 0.0, -2.205], [3.076, 0.0, -2.205], [1.538, 2.664, -2.205], [0.0, 5.327, -2.205], [4.614, 2.664, -2.205], [3.076, 5.327, -2.205], [1.538, 7.991, -2.205], [4.614, 7.991, -2.205], [0.0, 0.0, -0.312], [3.076, 0.0, -0.312], [1.538, 2.664, -0.312], [0.0, 5.327, -0.312], [4.614, 2.664, -0.312], [3.076, 5.327, -0.312], [1.538, 7.991, -0.312], [4.614, 7.991, -0.312], [4.614, 9.767, 0.312], [1.538, 9.767, 0.312], [0.0, 1.776, 0.312], [4.614, 4.44, 0.312], [3.076, 1.776, 0.312], [1.538, 4.44, 0.312], [0.0, 7.103, 0.312], [3.076, 7.103, 0.312], [4.614, 9.767, 2.199], [1.538, 9.767, 2.199], [0.0, 1.776, 2.199], [4.614, 4.44, 2.199], [3.076, 1.776, 2.199], [1.538, 4.44, 2.199], [0.0, 7.103, 2.199], [3.076, 7.103, 2.199], [3.076, 8.879, 2.83], [0.0, 8.879, 2.83], [4.614, 0.888, 2.83], [3.076, 3.552, 2.83], [1.538, 0.888, 2.83], [0.0, 3.552, 2.83], [4.614, 6.215, 2.83], [1.538, 6.215, 2.83], [3.079, 8.886, 4.729], [0.003, 8.881, 4.728], [4.612, 0.89, 4.728], [3.077, 3.553, 4.726], [1.534, 0.89, 4.723], [0.003, 3.555, 4.726], [4.612, 6.22, 4.723], [1.539, 6.22, 4.731], [4.62, 9.772, 5.356], [1.54, 9.774, 5.352], [-0.002, 1.779, 5.348], [4.616, 4.446, 5.342], [3.07, 1.776, 5.346], [1.541, 4.444, 5.351], [-0.004, 7.106, 5.348], [3.078, 7.114, 5.352], [4.618, 4.448, 7.229], [6.143, 1.786, 7.239], [3.061, 1.775, 7.236], [6.141, 7.105, 7.239], [1.542, 9.778, 7.244], [1.547, 4.451, 7.249], [3.076, 7.127, 7.248], [4.632, 9.776, 7.255], [4.595, 2.671, 7.845], [3.09, 5.352, 7.862], [1.514, 8.003, 7.865], [3.089, 10.649, 7.88], [1.523, 2.674, 7.873], [0.005, 5.332, 7.871], [4.622, 8.008, 7.888], [0.017, 10.674, 7.895], [4.563, 2.675, 9.692], [1.481, 8.006, 9.747], [3.103, 5.379, 9.762], [3.108, 10.637, 9.79], [0.014, 5.326, 9.784], [1.496, 2.685, 9.789], [0.048, 0.04, 9.812], [4.622, 8.02, 9.82], [3.016, 1.762, 10.32], [3.034, 7.167, 10.342], [4.621, 4.441, 10.36], [1.579, 4.47, 10.418], [6.093, 1.824, 10.423], [4.694, 9.807, 10.472], [6.127, 7.071, 10.446], [1.573, 9.763, 10.467], [4.428, 2.681, 11.885], [2.53, 8.292, 12.702], [2.629, 4.522, 12.852], [2.73, 0.944, 13.147], [5.728, 6.48, 13.173], [5.544, 9.863, 13.362], [5.929, 2.75, 13.917], [3.365, 6.557, 14.464], [3.313, 9.648, 14.795], [0.95, 8.108, 14.737], [3.329, 2.828, 14.892], [0.984, 4.905, 14.771], [0.929, 0.68, 14.938], [4.659, 0.925, 16.171], [4.758, 4.75, 15.934], [4.866, 8.04, 16.065], [1.667, 9.749, 16.932], [1.604, 2.884, 16.807], [1.84, 6.428, 16.662], [4.098, 9.593, 18.045], [4.08, 3.079, 17.913], [4.064, 6.39, 17.992], [0.299, 1.003, 18.032], [0.247, 4.852, 18.038], [0.278, 7.85, 18.157], [2.849, 1.041, 19.138], [2.53, 4.694, 19.309], [2.562, 7.965, 19.456], [5.816, 9.74, 20.028], [5.814, 2.938, 19.902], [5.649, 6.307, 20.14], [3.422, 9.586, 21.261], [3.439, 3.093, 21.105], [3.377, 6.224, 21.398]]}}], "notes_on_the_results": {"notes": ["the search could add or remove atoms at the chemical potentials given, as if from a reservoir, and the interface energy includes what that gained; had the two crystals been their only source, with pure elements left over, the same cells would give 1.66 J/m², or less if those elements reacted in turn"]}, "run_times": ["structure search with the learned potential PET-MAD, 3 runs (156 to 202 atoms): 1,175 to 1,618 s each on 16 vCPUs (AMD EPYC).", "r²SCAN relaxation in our DFT code, 3 runs (156 to 202 atoms): 281 to 704 s each on 16 vCPUs (AMD EPYC, Intel Xeon).", "r²SCAN single point in our DFT code (202 atoms): 1,929 s on 16 vCPUs (Intel Xeon).", "r²SCAN single point in our DFT code, 2 runs (156 to 186 atoms): 151 to 231 s each on 16 vCPUs (AMD EPYC)."]}